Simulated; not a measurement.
{"property": "adsorption energy beyond DFT", "adsorbate": "ZnEt2", "adsorbate_name": "diethylzinc", "adsorbate_formula": "C4H10Zn", "surface": "bare monoclinic HfO₂(-111)", "series": ["Adsorption of ZnEt2 on bare oxides, changing the oxide", "Adsorption of ZnEt2 on bare HfO₂, changing its form and face", "Adsorption of ZnEt2 on monoclinic HfO₂(-111), changing how the surface is ended"], "definition": "The energy of the slab with one adsorbate, less those of the relaxed clean slab and the free adsorbate, so that a negative one means binding. It has no zero-point, thermal or spin–orbit term.", "slab": "The slab was cut from the bulk crystal, with 3 trilayers, of which the lowest is held. Its back is bare and relaxed. Its cell has 72 O and 36 Hf, and one adsorbate on one side, which is 0.76 per nm².", "structures": "A value beyond DFT is from single points on r²SCAN+rVV10's lattice and structures, and not at its own minimum. The structure with the adsorbate is the lowest found in which it stays whole, from poses that learned potentials proposed. Its Zn is bonded to 2 O of the surface; 1 of its C is bonded to 1 Hf of the surface.", "methods": {"RPA": "Exact exchange and the RPA's correlation on PBEsol's orbitals, with PAW, cutoffs of 570 eV for the orbitals and 200 eV for the response, and the DFT code's own corrections for that cutoff and for the mesh. It takes the whole slab, without spin, in a cell 22 Å high, with the Γ point, and the free adsorbate in a box. rSE adds renormalised single excitations.", "the functionals": "Plane-wave PAW DFT, with a dipole correction and Gaussian smearing of 0.01 eV, extrapolated to none. r²SCAN+rVV10 relaxed the slabs at a cutoff of 570 eV with the Γ point. rev-vdW-DF2, RPBE-D3, HSE06-D3 and ωB97M-V are self-consistent single points on those structures, at 510 eV (570 for ωB97M-V). D3 is the dftd3 library's, with zero damping for RPBE and Becke–Johnson damping for HSE06. The free adsorbate is in a box, at Γ, relaxed from a conformer that the learned potential OrbMol chose. The DFT code's cutoffs are the middle of a smooth edge, and its single points have its search for lower electronic states. The slab's runs have no spin, and that with the adsorbate was tested for a magnetic state."}, "known_errors": {"beyond DFT": "This sort of face and adsorbate is unchecked against measurements. Against 13 measured energies of small molecules on bare TiO₂, RPA+rSE erred by 0.23 eV (29%) on average, nearly all by binding too strongly, which missed our marks; RPA erred by 0.06 eV (8%) on average, which met our marks; r²SCAN+rVV10 erred by 0.14 eV (18%) in the same cases. rSE can overshoot in bonds to a metal with an empty d shell. In 76 adsorptions on covalent faces, mostly weak ones (with a median of 0.4 eV), correcting a cluster to CCSD(T) moved RPA+rSE by 0.03 eV (6%) on average, and the RPA alone lay 0.09 eV (17%) from the result. In tests of convergence alone, a finer mesh or a higher response cutoff moved the RPA by 0.01 eV (1%) on average.", "the functionals": "Against 25 measured energies of small molecules on bare MgO, TiO₂ and ZnO, r²SCAN+rVV10 passed our check. It missed them by 0.12 eV on average (20% of their mean), always binding too strongly, and changes between like cases by 0.08 eV (23%). The other methods' errors in the energies were 9% in rev-vdW-DF2, 17% in RPBE-D3, 24% in HSE06-D3 and 19% in ωB97M-V. None of those adsorbates had Zn, so this case counts as unchecked. In 76 adsorptions of molecules on silicon and, less often, its oxide and nitride, mostly weak ones, the mean differences from our values corrected to CCSD(T) were 8% (0.05 eV) for r²SCAN+rVV10, 10% for rev-vdW-DF2, 12% for ωB97M-V, 15% for RPBE-D3 and 17% for HSE06-D3. In 70 random cases, two searches that were at least as thorough as this one differed by over 0.05 eV in five (by up to 1.2 eV, or about 50%), and in a sixth only one of them found a minimum with the molecule whole. So a lower structure is missed in a few per cent or more. In 25 cases, 1.3 to 2 times the area moved the energy by 0.02 eV on average (1%), and 0.19 at most. In 27 cases on nine crystalline faces, a slab half as thick again moved it by 0.01 eV on average (1%) and 0.08 at most, but on rutile TiO₂(110) the thickness moved it by up to 0.3 eV (12%)."}, "adsorption_energy_eV": {"RPA+rSE": -1.65, "RPA": -1.2, "r²SCAN+rVV10": -1.64, "rev-vdW-DF2": -1.08, "RPBE-D3": -0.93, "HSE06-D3": -1.67, "ωB97M-V": -1.65}, "agreement": "All the methods agree on the sign.", "parts_of_RPA+rSE_eV": {"without_correlation": 0.72, "RPA_correlation": -1.92, "single_excitations": -0.45}, "structure": {"about": "In Å, from the slab's nearest atom, with z along the outward normal.", "cell_ang": [[11.87, 0.0, 0.0], [-4.945, 11.033, 0.0], [0.0, 0.0, 33.0]], "adsorbate": ["Zn -1.41 -0.88 1.24", "C 0.37 -3.23 1.70", "C -1.09 -2.78 1.71", "H 0.49 -4.32 1.74", "H 0.92 -2.85 0.82", "H 0.92 -2.81 2.55", "H -1.48 -2.87 2.73", "H -1.70 -3.54 1.19", "C -3.82 0.85 1.78", "C -2.30 0.86 1.80", "H -4.22 -0.07 2.21", "H -4.28 1.70 2.30", "H -4.23 0.92 0.76", "H -1.93 1.86 1.50", "H -1.95 0.82 2.84"], "nearest_atoms_of_the_slab": ["O 0.00 0.00 0.00", "O -2.70 -0.96 -0.61", "O -2.68 2.93 -0.49", "Hf -2.15 -2.98 -1.14", "O -0.16 -2.37 -1.35", "Hf -1.54 1.05 -0.85", "O -3.35 -4.53 -0.45", "O -0.90 -4.71 -0.94", "O -5.76 1.31 -1.26", "Hf 0.99 -4.16 -1.44", "Hf -4.61 -0.49 -1.44", "O 2.88 -4.57 -0.57", "O -3.37 1.08 -2.11", "O -0.23 2.66 -0.85", "Hf -4.54 2.98 -1.45", "O 2.92 -0.82 -0.47", "Hf 1.08 -0.73 -1.50", "O -5.63 3.76 -0.01", "O 2.23 -2.60 -2.16", "O -6.50 -1.00 -0.88", "Hf -2.20 -6.38 -0.91", "Hf 4.08 -2.69 -0.90", "Hf -1.49 4.45 -1.17"]}, "run_times": ["the RPA on PBEsol's orbitals, in the DFT code, 2 runs (108 to 123 atoms): 67 to 72 s each on one H200.", "the RPA on PBEsol's orbitals, for the free adsorbate, in the DFT code (15 atoms): 88 s on one H200."]}